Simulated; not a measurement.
{"formula": "BiCmO2Cl2", "space_group": "P4mm", "property": "band gap", "method": {"name": "HSE06, without phonons or spin–orbit coupling, but for the values that name the coupling", "program": "dft", "known_error": "We have no test on such magnets, and in our tests on four magnetic dioxides of actinides HSE06 missed the measured gap by 0.3 eV on average."}, "notes": ["Whether the gap is direct is judged in the zone of the magnetic cell, which is twice as large as the crystal's primitive cell and folds its bands.", "That is with the moments along c, and is only an estimate, since a magnet's band edges may be other states in the two methods.", "The remaining notes are on the crystal's structure and ground state.", "Nearly all the compounds of Cm from which the hull is built are copies of like elements' compounds, so a missing competing phase is likelier than usual.", "r²SCAN can choose the wrong magnetic order, or give one to a crystal that really has none."], "values": {"band_gap_eV": 3.64, "gap_type": "indirect", "least_direct_gap_eV": 3.89, "band_gap_with_spin_orbit_eV": 2.85}, "structure": {"cell": {"a": 3.941, "c": 7.105}, "sites": [["Bi", "1a", 0, 0, 0], ["Cm", "1b", 0.5, 0.5, 0.3472], ["O", "2c", 0.5, 0, 0.1647], ["Cl", "1a", 0, 0, 0.5091], ["Cl", "1b", 0.5, 0.5, 0.7829]], "relaxed_in": "r²SCAN", "starting_structure": "a guess, made by putting other elements into another crystal's structure, with its cell estimated from like compounds, by learned potentials and a fit to DFT's volumes"}, "ground_state": {"method": "r²SCAN", "program": "dft", "energy_above_hull_meV_per_atom": 0, "band_gap_eV": 2.97, "band_gap_with_spin_orbit_eV": 2.18, "magnetic_order": "antiferromagnetic"}, "notes_on_the_results": {"notes": ["The gap with spin–orbit coupling is HSE06's, less the 0.79 eV that the coupling takes from the gap in r²SCAN on this structure."]}, "run_times": {"this_property": ["HSE06 single point with band energies (12 atoms, 32 k-points, bands at 2 k-points, spin-polarised): 76 s on 16 vCPUs (Intel Xeon)."]}}